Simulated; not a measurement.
{"formula": "ZrCuSn2", "space_group": "P4/nmm", "property": "phonon spectrum", "method": {"name": "harmonic phonons by finite displacements in r²SCAN", "program": "The DFT code for the forces and phonopy 4.13 for the interpolation, with our own scripts for the force constants and sums", "known_error": "In our tests on crystals that r²SCAN makes metals without moments, the entropy at 298 K was typically 2% from the measured one and at worst 13% too low (13 crystals), the highest optical frequency at Γ, without any longitudinal shift, typically 4% and at worst 14% (14), and the zone's boundary wasn't tested."}, "notes": ["The force constants are from frozen waves at 7 distinct wavevectors, on a superlattice that is at least 11 Å across.", "The electrons are smeared by 0.15 eV, which weakens any anomaly that comes from the Fermi surface.", "The sums over the modes are given whether or not the crystal survives to each temperature, and leave out anharmonicity, thermal expansion and the electrons' part.", "The k-points can move a metal's low modes far: in our tests a denser mesh raised one by half in one metal, and made a large imaginary one real in another.", "An instability that the Fermi surface causes between the calculated wavevectors could be missed, as could a weak one to a uniform strain.", "The Debye temperature is that of a Debye spectrum with the same mean frequency, and can lie far from the usual one, which rests on the sound waves.", "The dispersion's lines are in the reciprocal axes of the conventional cell, and run from Γ up to the wave that doubles the primitive cell. A point with * is interpolated, which is least sure for the lowest branches, and can make a real mode imaginary.", "The values leave out spin–orbit coupling."], "values": {"has_imaginary_modes": false, "highest_frequency_cm-1": 215, "optical_frequencies_at_gamma_cm-1": [54, 54, 71, 71, 94, 97, 125, 136, 136, 142, 142, 153, 155, 160, 165, 165, 188, 197, 197, 203, 203], "frequencies_at_zone_boundary_cm-1": {"Z": [32, 32, 49, 49, 62, 66, 68, 68, 95, 130, 134, 134, 144, 144, 149, 152, 160, 165, 165, 186, 197, 197, 202, 202], "M": [34, 34, 57, 57, 77, 77, 102, 102, 112, 112, 138, 138, 139, 139, 142, 142, 178, 178, 183, 183, 191, 191, 215, 215], "A": [35, 35, 57, 57, 75, 75, 96, 96, 119, 119, 134, 134, 142, 142, 145, 145, 177, 177, 186, 186, 186, 186, 215, 215], "X": [54, 54, 80, 80, 89, 89, 119, 119, 126, 126, 144, 144, 153, 153, 159, 159, 160, 160, 172, 172, 182, 182, 194, 194], "R": [56, 56, 80, 80, 94, 94, 117, 117, 127, 127, 141, 141, 157, 157, 158, 158, 160, 160, 173, 173, 183, 183, 194, 194]}, "dispersion_cm-1": {"(ζ, 0, 0)": {"ζ = 0": [0, 0, 0, 54, 54, 71, 71, 94, 97, 125, 136, 136, 143, 143, 153, 155, 160, 165, 165, 188, 197, 197, 203, 203], "ζ = 1/8*": [22, 31, 44, 59, 64, 77, 78, 90, 98, 120, 136, 140, 144, 148, 151, 154, 159, 164, 167, 186, 195, 197, 201, 201], "ζ = 1/4*": [43, 58, 69, 69, 71, 92, 93, 93, 100, 121, 137, 143, 147, 149, 154, 155, 161, 161, 168, 182, 188, 196, 197, 198], "ζ = 3/8*": [51, 63, 75, 77, 77, 96, 109, 109, 121, 130, 137, 142, 149, 156, 157, 157, 158, 166, 167, 177, 182, 189, 195, 195], "ζ = 1/2": [54, 54, 80, 80, 89, 89, 119, 119, 126, 126, 144, 144, 153, 153, 159, 159, 160, 160, 172, 172, 182, 182, 194, 194]}, "(ζ, ζ, 0)": {"ζ = 0": [0, 0, 0, 54, 54, 71, 71, 94, 97, 125, 136, 136, 143, 143, 153, 155, 160, 165, 165, 188, 197, 197, 203, 203], "ζ = 1/8*": [29, 32, 60, 66, 69, 73, 86, 89, 98, 123, 134, 142, 144, 148, 153, 155, 159, 160, 170, 185, 188, 199, 200, 201], "ζ = 1/4*": [38, 52, 55, 77, 82, 89, 91, 100, 130, 132, 138, 139, 139, 143, 144, 152, 161, 162, 178, 181, 182, 194, 197, 207], "ζ = 3/8*": [32, 38, 56, 79, 85, 92, 99, 101, 107, 121, 135, 137, 137, 143, 143, 152, 164, 178, 182, 185, 187, 188, 208, 213], "ζ = 1/2": [34, 34, 57, 57, 77, 77, 102, 102, 112, 112, 138, 138, 139, 139, 142, 142, 178, 178, 183, 183, 191, 191, 215, 215]}, "(0, 0, ζ)": {"ζ = 0": [0, 0, 0, 54, 54, 71, 71, 94, 97, 125, 136, 136, 143, 143, 153, 155, 160, 165, 165, 188, 197, 197, 203, 203], "ζ = 1/8*": [11, 11, 18, 53, 53, 71, 71, 92, 97, 126, 136, 136, 143, 143, 153, 155, 159, 165, 165, 187, 197, 197, 203, 203], "ζ = 1/4*": [21, 21, 35, 52, 52, 70, 70, 85, 96, 128, 135, 135, 143, 143, 153, 153, 159, 165, 165, 187, 197, 197, 202, 202], "ζ = 3/8*": [28, 28, 50, 50, 50, 68, 68, 76, 96, 129, 134, 134, 144, 144, 150, 153, 159, 165, 165, 186, 197, 197, 202, 202], "ζ = 1/2": [32, 32, 49, 49, 62, 66, 68, 68, 95, 130, 134, 134, 144, 144, 149, 152, 160, 165, 165, 186, 197, 197, 202, 202]}}, "density_of_states": {"bin_width_cm-1": 20, "percent_of_modes": [0, 4, 7, 7, 13, 6, 12, 20, 12, 15, 5]}, "mean_frequency_cm-1": 132, "mean_frequency_by_element_cm-1": {"Zr": 145, "Cu": 133, "Sn": 125}, "debye_temperature_of_the_mean_frequency_K": 253, "widest_gap_cm-1": 0, "zero_point_energy_meV_per_atom": 24.5, "vibrational_free_energy_meV_per_atom": {"50 K": 24, "100 K": 18, "200 K": -5, "298 K": -40, "600 K": -192, "1000 K": -452}, "vibrational_entropy_J_per_K_mol_atoms": {"50 K": 5.1, "100 K": 14.9, "200 K": 29.5, "298 K": 38.9, "600 K": 56.0, "1000 K": 68.7}, "isochoric_heat_capacity_J_per_K_mol_atoms": {"50 K": 9.5, "100 K": 18.3, "200 K": 23.0, "298 K": 24.0, "600 K": 24.7, "1000 K": 24.9}, "isochoric_specific_heat_at_298_K_J_per_g_K": 0.245, "mean_on_site_force_constant_N_per_m": {"Zr": 119, "Cu": 76, "Sn": 128}, "rms_displacement_along_one_axis_at_298_K_Å": {"Zr": 0.078, "Cu": 0.122, "Sn": 0.093}, "rms_displacement_along_one_axis_at_0_K_Å": {"Zr": 0.038, "Cu": 0.051, "Sn": 0.038}, "rms_displacement_by_axis_at_298_K_Å": {"Zr": {"c": 0.08, "perpendicular to c": 0.077}, "Cu": {"c": 0.102, "perpendicular to c": 0.131}, "Sn": {"c": 0.115, "perpendicular to c": 0.08}}}, "structure": {"origin_choice": 2, "cell": {"a": 4.158, "c": 9.289}, "sites": [["Zr", "2c", 0.25, 0.25, 0.2492], ["Cu", "2a", 0.75, 0.25, 0], ["Sn", "2b", 0.75, 0.25, 0.5], ["Sn", "2c", 0.25, 0.25, 0.8291]], "relaxed_in": "r²SCAN", "starting_structure": "a calculated one from the Materials Cloud three-dimensional crystals database, as copied in the data set Massive Atomic Diversity"}, "ground_state": {"method": "r²SCAN", "program": "dft", "energy_above_hull_meV_per_atom": 0, "magnetic_order": "none"}, "notes_on_the_results": {"notes": ["The zone's boundary is listed only where a wave doubles the cell. The softest mode there has 66% of its kinetic energy on Sn, 18% on Zr and 16% on Cu, and moves the atoms mostly perpendicular to c.", "The spectrum has no gap wider than 6 cm⁻¹."]}, "run_times": {"this_property": ["r²SCAN single point (8 atoms, 576 k-points): 21 s on 4 vCPUs (AMD EPYC).", "r²SCAN single point, 30 runs: from 18 s (8 atoms, 576 k-points) to 2.1 min (32 atoms, 144 k-points) on 16 vCPUs (AMD EPYC), summing to 27 min.", "phonopy, phonon spectrum and thermal properties from given force constants (8 atoms): 2 s on 4 vCPUs (AMD EPYC).", "phonopy, phonon density of states from given force constants (8 atoms): 1 s on 4 vCPUs (AMD EPYC).", "phonopy, phonon dispersion from given force constants (8 atoms): 1 s on 4 vCPUs (AMD EPYC).", "Together these used 7.1 vCPU-hours."]}}